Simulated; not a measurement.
{"reaction": "Pd(acac)2 + H2O → Pd(OH)(acac) + Hacac", "what": "Exchange of acac in bis(acetylacetonato)palladium with H2O, in the gas", "ligands": {"acac": "acetylacetonato", "OH": "hydroxo"}, "about": "Each species is calculated as one uncharged molecule in vacuum, in its lowest form found, whatever its form in a real solid, liquid or vapour. Molecules are chosen to fill series, and some have never been made.", "series": ["Exchange of acac in M(acac)2 with H2O, in the gas", "Exchange of X in PdX2 with H2O, in the gas", "Exchange of acac in Pd(acac)2 with a co-reactant, in the gas"], "method": {"program": "The DFT code, in Gaussian basis sets, with all electrons and scalar relativity (X2C).", "structures": "Shapes, conformers and spins were searched with the learned potential OrbMol-v2. The lowest few of each spin were then relaxed in PBE0-D3(BJ), which also gave the harmonic vibrations. That used x2c-TZVPPall on C and H, and the energies' basis on other atoms.", "energies": "Single points on those structures, each with a search for lower electronic states, in x2c-TZVPPall (quadruple zeta from K on) with added diffuse functions, and with no counterpoise correction. Open shells are unrestricted, and so is a singlet where that lowers it. Each species has the spin that is lowest in ωB97M-V, which is the main method. ωB97M(2) is a double hybrid. Its second-order term can fail badly for a partly filled d shell, above all in the first row.", "CCSD(T)": "On restricted Hartree–Fock orbitals, in x2c-TZVPPall, plus MP2's change on going to x2c-QZVPPall with added diffuse functions. Hf to Hg instead have cc-pwCVTZ-PP and cc-pwCVQZ-PP, with core potentials. The valence is correlated, with any shells just under it, and the rest is frozen. It isn't extrapolated to a complete basis.", "thermal_terms": "An ideal gas at 1 bar, of rigid rotors with PBE0-D3(BJ)'s unscaled harmonic vibrations. The entropy of modes under about 100 cm⁻¹ is damped by Grimme's formula. Only one conformer counts, so entropies and free energies of floppy molecules are rough. All the methods share these terms, and the spin–orbit shift.", "charges_and_bond_orders": "Intrinsic charges and spin populations come from the DFT code's own form of intrinsic atomic orbitals, and bond orders are Wiberg–Mayer indices in similar orbitals.", "spin_orbit_coupling": "Its shift is that of self-consistent two-component PBE0, in a triple-zeta basis with spin–orbit core potentials on heavy atoms. A light degenerate radical has its first-order lowering instead, and a free F, Cl or Br atom has its hydride's shift plus that lowering (an atom's from the DFT code's built-in PBE atom)."}, "check_against_measurements": "This reaction counts as unchecked, as the check had too few cases like it. On 30 measured exchange enthalpies (nearly all the mean, per ligand, of replacing all of a centre's halides, methyls or hydrides with HF or water), ωB97M-V is off by a mean of 5 kJ/mol (11%), and passes the marks that were set beforehand.", "check_of_the_search": "Of 139 random reactions that were searched again, with 2.5 times the effort and other random starts, 0 of 263 species and 2 of 32 saddles came out over 4 kJ/mol lower. The largest fall in a barrier was 41 kJ/mol (13%). The reaction enthalpies moved by a mean of 0.1 kJ/mol (0.04%). That leaves out 1 whose repeat hadn't ended.", "products_less_reactants": {"enthalpy_at_298_K_kJ_per_mol": {"ωB97M-V": 172.6, "PBE0-D3(BJ)": 170.7, "r²SCAN-D4": 179.6, "ωB97M(2)": 186.6, "CCSD(T)": 188.9}, "agreement": "The 5 values agree on its sign. They span 18 kJ/mol, or 11% of ωB97M-V's.", "its_parts_kJ_per_mol": {"ωB97M-V electronic energy": 174.9, "spin–orbit shift": -0.5, "PBE0-D3(BJ) zero-point energy": 1.6, "heating to 298 K": -3.3}, "PBE0-D3(BJ)_entropy_at_298_K_J_per_mol_K": 74, "ωB97M-V_Gibbs_energy_at_1_bar_kJ_per_mol": {"298 K": 151, "500 K": 134, "700 K": 117}, "D3(BJ)_dispersion's_part_of_PBE0's_value_kJ_per_mol": 8.0}, "barrier": {"path": "One step, in the reactant's spin, in which one molecule of the co-reactant binds to the centre, and passes a hydrogen to the leaving ligand's donor atom. No other mechanism was searched, and one may be faster. Any complex of the two reactants isn't calculated here. Where a Lewis acid meets a base such as NH3 or H2O, the barrier from their complex can be higher by 100 kJ/mol or more.", "no_result": "In 32 tries the learned potential OrbMol-v2 found no saddle point that joins these reactants and products. That doesn't show that there is none."}, "species": [{"species": "Pd(acac)2", "name": "bis(acetylacetonato)palladium", "formula": "C10H14O4Pd", "spin": "singlet", "spins_tried": ["singlet", "triplet"], "starts_relaxed": {"by the learned potential": 38, "by DFT, until clearly higher": 3}, "in_PBE0-D3(BJ)": {"bonds_to_the_centre": [{"ligand": "acac", "count": 2, "binds": "by 2 of its 2 possible donor atoms", "distances_Å": {"Pd–O": [1.977, 1.977]}, "sum_of_those_bonds'_orders": 0.8, "ligand's_intrinsic_charge_e": -0.44}], "angles_degrees": {"O–Pd–O": [86, 94, 180]}, "centre's_charge_e": {"intrinsic": 0.88, "Bader": 1.0}, "dipole_moment_D": 0.0, "highest_filled_level_eV": -6.23, "orbital_gap_eV": 5.05, "zero_point_energy_kJ_per_mol": 596.9, "entropy_at_298_K_J_per_mol_K": 541, "strongest_harmonic_infrared_bands_[cm⁻¹,km/mol]": [[1453, 303], [1471, 152], [1508, 241], [1571, 646], [1638, 1031]], "atoms_Å": "Pd 0.000 0.000 0.000; C 3.077 0.939 2.755; C 2.403 0.389 1.534; O 1.157 0.599 1.488; C 3.168 -0.285 0.578; C 2.682 -0.847 -0.604; C 3.636 -1.538 -1.533; O 1.482 -0.841 -1.003; H 4.145 0.735 2.766; H 2.912 2.017 2.799; H 2.614 0.507 3.644; H 4.226 -0.378 0.771; H 4.656 -1.533 -1.155; H 3.606 -1.046 -2.506; H 3.307 -2.568 -1.682; C -3.637 1.536 1.533; C -2.683 0.845 0.605; O -1.482 0.840 1.004; C -3.168 0.283 -0.578; C -2.403 -0.389 -1.534; C -3.076 -0.938 -2.756; O -1.156 -0.598 -1.488; H -3.604 1.047 2.508; H -3.310 2.567 1.679; H -4.658 1.528 1.157; H -4.227 0.376 -0.770; H -4.146 -0.743 -2.762; H -2.901 -2.014 -2.808; H -2.621 -0.495 -3.644"}}, {"species": "H2O", "name": "water", "formula": "H2O", "smiles": "O", "spin": "singlet"}, {"species": "Pd(OH)(acac)", "name": "(acetylacetonato)(hydroxo)palladium", "formula": "C5H8O3Pd", "spin": "singlet", "spins_tried": ["singlet", "triplet"], "starts_relaxed": {"by the learned potential": 66, "by DFT, until clearly higher": 3}, "in_PBE0-D3(BJ)": {"bonds_to_the_centre": [{"ligand": "OH", "count": 1, "distances_Å": {"Pd–O": 1.898}, "bond_order": 0.68, "relaxed_force_constant_N_per_m": 328, "ligand's_intrinsic_charge_e": -0.5}, {"ligand": "acac", "count": 1, "binds": "by 2 of its 2 possible donor atoms", "distances_Å": {"Pd–O": [1.972, 1.987]}, "sum_of_those_bonds'_orders": 0.87, "ligand's_intrinsic_charge_e": -0.4}], "angles_degrees": {"O–Pd–O": [93, 95, 171]}, "centre's_charge_e": {"intrinsic": 0.9, "Bader": 0.96}, "dipole_moment_D": 4.82, "highest_filled_level_eV": -6.35, "orbital_gap_eV": 3.58, "zero_point_energy_kJ_per_mol": 332.4, "entropy_at_298_K_J_per_mol_K": 436, "strongest_harmonic_infrared_bands_[cm⁻¹,km/mol]": [[648, 130], [921, 116], [1447, 194], [1562, 328], [1638, 335]], "atoms_Å": "Pd 0.000 0.000 0.000; O 0.343 0.684 1.737; H -0.426 1.094 2.138; C -4.048 0.889 -0.754; C -2.658 0.371 -0.970; O -1.884 0.580 0.018; C -2.347 -0.264 -2.170; C -1.106 -0.806 -2.532; C -0.956 -1.455 -3.874; O -0.066 -0.802 -1.817; H -4.004 1.959 -0.543; H -4.479 0.404 0.124; H -4.689 0.715 -1.615; H -3.144 -0.346 -2.894; H -0.168 -0.946 -4.432; H -1.878 -1.435 -4.449; H -0.636 -2.490 -3.737"}}, {"species": "Hacac", "name": "acetylacetone (enol)", "formula": "C5H8O2", "smiles": "CC(=O)/C=C(/C)O", "spin": "singlet"}], "run_times": ["search over shapes, conformers and spins, with the learned potential OrbMol-v2, 4 runs (3 to 29 atoms): 13 to 267 s each on 4 vCPUs (AMD EPYC).", "PBE0-D3(BJ) relaxations and vibrations, in the DFT code (29 atoms): 434 s on 16 vCPUs (AMD EPYC).", "single points in four functionals, with PBE0's charges and bond orders, in the DFT code (29 atoms): 386 s on 16 vCPUs (AMD EPYC).", "PBE0-D3(BJ) relaxations and vibrations, in the DFT code, 2 runs (3 to 15 atoms): 7 to 47 s each on 4 vCPUs (AMD EPYC).", "single points in four functionals, with PBE0's charges and bond orders, in the DFT code, 2 runs (3 to 15 atoms): 13 to 66 s each on 4 vCPUs (AMD EPYC).", "PBE0-D3(BJ) relaxations and vibrations, in the DFT code (17 atoms): 377 s on 8 vCPUs (AMD EPYC).", "single points in four functionals, with PBE0's charges and bond orders, in the DFT code (17 atoms): 423 s on 8 vCPUs (AMD EPYC).", "PBE0 single points without and with spin–orbit coupling, in the DFT code (29 atoms): 27 s on 16 vCPUs (AMD EPYC).", "CCSD(T) in a triple-zeta basis, and MP2 in a quadruple-zeta one, in the DFT code (29 atoms): 101 s on one H100.", "PBE0 single points without and with spin–orbit coupling, in the DFT code, 2 runs (3 to 15 atoms): 3 to 7 s each on 4 vCPUs (AMD EPYC).", "CCSD(T) in a triple-zeta basis, and MP2 in a quadruple-zeta one, in the DFT code (3 atoms): 3 s on 4 vCPUs (AMD EPYC).", "PBE0 single points without and with spin–orbit coupling, in the DFT code (17 atoms): 28 s on 8 vCPUs (AMD EPYC).", "CCSD(T) in a triple-zeta basis, and MP2 in a quadruple-zeta one, in the DFT code, 2 runs (15 to 17 atoms): 54 to 610 s each on 16 vCPUs (AMD EPYC).", "search for the saddle point, with the learned potential OrbMol-v2 (32 atoms): 1,508 s on 4 vCPUs (AMD EPYC)."]}